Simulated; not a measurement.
{"formula": "Ti2CrPtN", "space_group": "P4/mmm", "property": "Bader charges", "method": {"name": "r²SCAN, with Bader's analysis of the density", "program": "our DFT code", "known_error": "In our tests on over 100 crystals, our DFT code's and VASP's mean charges of an element differed by 0.01 e in the median, and by about 0.3 e at most, in perchlorates, where our DFT code's match a calculation with all the electrons."}, "notes": ["A Bader charge is not an oxidation state: in a salt it's usually smaller, and in an alloy it also counts how the atoms share the space.", "Our own script averages the atoms' charges, and gives any maximum of the density on a bond between two like atoms of a non-metal or metalloid to those atoms.", "Electrons between the atoms, as in an electride, count as an atom's unless the density has a maximum there.", "The values leave out spin–orbit coupling.", "The remaining notes are on the crystal's structure and ground state.", "r²SCAN can give a metal moments that are too large, or that the real one lacks, and can choose the wrong order.", "r²SCAN puts the magnetic metals Cr, Fe and Co too low in energy beside many of their compounds, so this crystal's energy above the hull may be too high."], "caution": "The crystal's structure or ground state is in some doubt; see the notes after the results.", "values": {"mean_charges_e": {"Ti": 1.58, "Cr": 0.95, "Pt": -2.25, "N": -1.86}, "mean_basin_volumes_Å3": {"Ti": 9.2, "Cr": 10.7, "Pt": 26.2, "N": 10.2}}, "structure": {"cell": {"a": 4.088, "c": 3.918}, "sites": [["Ti", "2e", 0, 0.5, 0.5], ["Cr", "1a", 0, 0, 0], ["Pt", "1c", 0.5, 0.5, 0], ["N", "1b", 0, 0, 0.5]], "relaxed_in": "r²SCAN", "starting_structure": "a calculated one from the Alexandria database"}, "ground_state": {"method": "r²SCAN", "program": "our DFT code", "energy_above_hull_meV_per_atom": 61, "magnetic_order": "antiferromagnetic"}, "notes_on_the_results": {"notes": ["The remaining notes are on the crystal's structure and ground state.", "In its magnetic order, a distortion strains the crystal by up to 0.4%, which is averaged out in the structure that is given."]}, "run_times": {"this_property": ["Our DFT code, r²SCAN single point with Bader charges (10 atoms, 700 k-points, spin-polarised): 28 s on 16 vCPUs (AMD EPYC)."]}}